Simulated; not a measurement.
{"material": "amorphous SiO₂/largely crystalline HfO₂ with an oxide layer of Y", "family": "dipole layers between amorphous silica and largely crystalline hafnia", "design": {"dopant": "Y", "codopant": null, "share": 50}, "added_cations_1e14_per_cm2": {"Y": 7.26}, "method": "Learned potentials made this structure. NEP89 quenched the two films, and PET-MAD relaxed them, and then, with every mass set to 25 u, melted the middle of the stack at 5000 K, held it at 3200 K for 4.5 ps, cooled it to 1400 K in 9 ps and then to 100 K, and relaxed it. r²SCAN at 500 eV (PAW, Γ point, dipole correction) then relaxed it for up to 12 steps, towards 0.12 eV/Å. Atoms tagged 0 stayed where the potentials put them, and those tagged 2 moved as one body. The undoped stacks' and crystalline oxides' values were calculated beforehand in the DFT code, with the same PAW files. A threshold shift is the vacuum step of a blank, which is the same stack with a layer of HfO₂, less this stack's.", "check_against_measurements": "This method missed its check: for six elements, differences between mean shifts were 0.32 V off, where 0.25 was allowed and predicting no change gives 0.44. That supports a large change's direction, and not its size. The other quantities are unchecked. Measured with Y alone, in other stacks: −0.14 V for 0.1 nm of its oxide, and −0.22 V for 0.7 nm (Zheng et al., IEEE Transactions on Electron Devices, 2022).", "limits": "There is no silicon channel, gate metal or fixed charge, and the layer was put at the interface by hand. The potentials have no explicit long-range electrostatics. PET-MAD's energies favour large dipoles more than r²SCAN's do, so it probably exaggerates differences between layers. The slab's free faces can set its gap. The melt's height is fixed by an assumed volume for each oxide, which the added thickness mostly repeats.", "note": "This is one small glass. Its step scatters from glass to glass by 0.6 to 1.2 V, depending on the layer, so only the mean of many is a prediction. A state's shares are as the DFT code divides it among the atoms, and another division would give other shares.", "zero_of_the_shifts": "The blank only adds HfO₂ to HfO₂, which should shift nothing, yet its vacuum step lies 0.26 ± 0.05 V from that of the stack with no layer, for an unknown cause. So the zero of these shifts is unsure by about that much, and those from the blank were mostly more negative than the measured ones.", "threshold_shift_of_all_cells_V": {"mean": -0.468, "standard_error": 0.07, "cells": 128, "mean_from_the_stack_with_no_layer": -0.203}, "r2SCAN": {"vacuum_step_hafnia_less_silica_eV": -0.337, "slab_gap_eV": 4.279, "highest_filled_state_shares": {"Si": 0.0, "O": 0.95, "Hf": 0.05, "Y": 0.0}, "lowest_empty_state_shares": {"Si": 0.06, "O": 0.59, "Hf": 0.26, "Y": 0.09}, "threshold_shift_V": -1.755, "largest_force_left_eV_per_angstrom": 0.084, "dopants": {"Y": {"effective_coordination_number": 5.32, "oxygen_bond_angstrom": 2.258, "share_of_its_oxygens_on_Si": 0.31, "share_of_its_oxygens_on_Hf": 0.62}}, "Si_O_Si_bridges": 45, "oxygens_on_one_Si": 6, "O_O_bonds": 0}, "structure_from_the_learned_potentials": {"cell_angstrom": [10.5, 10.5, 29.0], "elements": "Si O Si Si Si O O O O Si O O Si O O O O O Si O O Si O O Si Si O Si O Si O O O O Si O O Si O Si O O O Si Si O Si Si Si O Si O O O Si O O O O O O O O Si O O O O O Si O O O Hf Hf Hf Hf Hf Hf O Hf O Hf O O O O O Hf Hf O O O O Hf O O O Hf O O O O O Hf O O O O Hf Hf Hf Hf O O O O O O O O Hf O Hf O O O Hf O O O O Hf O O O O Hf O Hf O O Hf O O O Y O O Y O Y O O Y O Y O O Y Y Y O O", "tags": "11110110001110111110001100100110001001000111100100111100011001000011011112122121111121212221122221111212121121221211221111211221112211222222122211111111111111111111", "positions_angstrom": [[9.448, 8.542, 11.892], [8.766, 10.074, 11.878], [5.954, 7.65, 11.718], [2.311, 7.364, 9.439], [8.864, 7.868, 6.277], [10.234, 1.981, 11.811], [1.75, 6.225, 10.503], [5.533, 2.681, 6.614], [7.373, 4.471, 5.974], [2.384, 2.802, 8.83], [3.085, 1.953, 13.669], [9.29, 3.942, 10.267], [5.049, 4.859, 11.675], [10.433, 10.126, 8.505], [4.588, 10.017, 10.297], [8.819, 1.193, 9.749], [9.29, 8.034, 10.306], [3.301, 1.746, 9.644], [8.039, 7.487, 9.413], [9.747, 3.645, 5.325], [7.304, 3.575, 8.418], [9.928, 2.061, 5.705], [6.046, 6.051, 12.21], [0.39, 8.748, 12.529], [4.35, 5.27, 8.734], [6.373, 3.944, 7.124], [2.352, 8.738, 10.292], [0.784, 9.171, 7.493], [3.167, 4.187, 8.615], [1.972, 5.564, 11.983], [8.357, 3.626, 17.068], [6.188, 0.344, 5.595], [8.029, 0.079, 7.441], [1.421, 7.861, 8.178], [0.121, 3.319, 10.906], [2.064, 2.247, 7.366], [4.922, 0.519, 7.948], [6.1, 1.997, 11.837], [10.311, 8.581, 6.356], [8.949, 4.845, 6.107], [3.718, 6.763, 8.813], [3.18, 10.068, 12.508], [6.344, 8.454, 13.039], [8.518, 4.522, 8.966], [4.664, 0.887, 9.492], [1.906, 10.106, 6.81], [2.13, 1.106, 6.233], [8.882, 1.078, 11.365], [5.07, 1.144, 6.448], [5.334, 5.141, 7.465], [3.918, 0.624, 13.515], [4.343, 7.807, 11.548], [5.821, 1.711, 10.267], [7.893, 5.889, 9.5], [7.746, 10.481, 5.835], [3.649, 1.097, 5.649], [9.071, 6.394, 5.602], [5.16, 4.933, 10.078], [5.542, 3.446, 12.214], [9.815, 1.931, 7.334], [0.899, 1.515, 5.234], [5.448, 0.926, 12.899], [9.45, 4.824, 7.664], [9.256, 0.728, 8.273], [8.181, 7.773, 7.762], [7.981, 8.925, 5.395], [0.956, 4.205, 12.008], [7.69, 1.919, 12.053], [8.751, 1.072, 5.118], [3.568, 9.192, 11.225], [6.718, 7.96, 10.299], [1.046, 2.968, 9.667], [1.528, 1.196, 20.145], [7.058, 9.134, 23.453], [1.883, 7.44, 18.021], [8.808, 6.55, 22.354], [5.305, 1.298, 22.352], [3.462, 5.19, 19.757], [5.306, 6.547, 22.355], [5.689, 2.413, 16.391], [7.196, 5.189, 19.735], [9.738, 2.686, 15.25], [9.742, 0.513, 16.042], [5.022, 6.313, 15.352], [1.805, 10.429, 23.823], [10.072, 1.025, 17.968], [0.061, 5.141, 21.875], [1.764, 4.028, 20.129], [0.057, 9.136, 23.454], [1.806, 6.548, 22.359], [0.053, 10.39, 21.87], [8.82, 1.072, 20.261], [3.88, 3.392, 18.989], [3.554, 10.385, 21.868], [0.057, 3.884, 23.456], [7.058, 2.411, 22.064], [1.804, 2.734, 23.879], [6.464, 8.66, 18.681], [7.401, 2.797, 15.505], [3.268, 1.323, 17.72], [8.863, 6.385, 20.211], [8.808, 7.985, 23.881], [9.636, 9.061, 16.016], [5.306, 10.426, 23.824], [7.072, 10.166, 19.704], [0.058, 7.667, 22.064], [7.22, 0.968, 18.116], [8.923, 3.918, 19.996], [8.804, 10.427, 23.828], [5.277, 2.018, 18.325], [8.808, 1.299, 22.353], [3.557, 9.134, 23.452], [10.491, 10.31, 19.674], [1.806, 7.988, 23.882], [5.293, 6.044, 20.105], [6.633, 3.345, 19.106], [7.058, 10.384, 21.868], [3.556, 7.66, 22.066], [5.456, 0.92, 20.075], [7.185, 6.057, 17.969], [1.826, 6.564, 20.036], [8.58, 2.443, 18.724], [0.056, 2.418, 22.061], [1.978, 2.513, 18.803], [8.75, 7.505, 12.96], [7.058, 7.661, 22.065], [8.804, 5.176, 23.825], [10.133, 4.504, 16.361], [1.054, 0.612, 15.276], [9.285, 6.083, 15.468], [5.307, 2.734, 23.878], [3.553, 5.133, 21.872], [0.04, 5.123, 19.732], [8.938, 9.138, 19.357], [7.054, 5.135, 21.87], [3.556, 2.411, 22.064], [5.304, 5.176, 23.828], [3.555, 3.883, 23.455], [8.808, 2.735, 23.881], [1.804, 1.3, 22.35], [3.3, 5.89, 17.818], [5.307, 7.986, 23.879], [7.057, 3.882, 23.453], [1.806, 5.177, 23.835], [6.952, 8.113, 15.985], [1.704, 6.321, 13.361], [6.458, 9.76, 14.724], [3.507, 5.015, 12.163], [1.733, 7.459, 15.966], [2.714, 10.152, 16.535], [7.193, 4.252, 14.332], [1.076, 2.521, 14.039], [3.578, 8.531, 17.626], [7.933, 0.807, 15.099], [0.074, 7.665, 14.411], [1.126, 9.273, 18.378], [5.34, 7.21, 17.429], [1.43, 4.209, 15.437], [0.056, 6.19, 17.931], [2.99, 5.82, 15.235], [8.56, 7.742, 17.655], [7.137, 6.384, 14.404], [4.263, 10.308, 14.895], [0.278, 3.548, 18.159]]}, "structure_after_r2SCAN": {"cell_angstrom": [10.5, 10.5, 29.0], "elements": "Si O Si Si Si O O O O Si O O Si O O O O O Si O O Si O O Si Si O Si O Si O O O O Si O O Si O Si O O O Si Si O Si Si Si O Si O O O Si O O O O O O O O Si O O O O O Si O O O Hf Hf Hf Hf Hf Hf O Hf O Hf O O O O O Hf Hf O O O O Hf O O O Hf O O O O O Hf O O O O Hf Hf Hf Hf O O O O O O O O Hf O Hf O O O Hf O O O O Hf O O O O Hf O Hf O O Hf O O O Y O O Y O Y O O Y O Y O O Y Y Y O O", "tags": "11110110001110111110001100100110001001000111100100111100011001000011011112122121111121212221122221111212121121221211221111211221112211222222122211111111111111111111", "positions_angstrom": [[9.513, 8.631, 11.773], [8.792, 10.142, 11.836], [5.96, 7.7, 11.651], [2.337, 7.406, 9.42], [8.864, 7.868, 6.277], [10.293, 2.02, 11.767], [1.742, 6.282, 10.458], [5.533, 2.681, 6.614], [7.373, 4.471, 5.974], [2.384, 2.802, 8.83], [3.3, 2.072, 13.499], [9.299, 3.986, 10.265], [5.096, 4.901, 11.638], [10.433, 10.126, 8.505], [4.667, 10.061, 10.304], [8.834, 1.242, 9.724], [9.279, 8.108, 10.214], [3.295, 1.743, 9.648], [8.023, 7.504, 9.387], [9.747, 3.645, 5.325], [7.304, 3.575, 8.418], [9.928, 2.061, 5.705], [6.076, 6.109, 12.129], [0.487, 8.863, 12.307], [4.35, 5.27, 8.734], [6.373, 3.944, 7.124], [2.42, 8.813, 10.207], [0.784, 9.171, 7.493], [3.167, 4.187, 8.615], [2.015, 5.621, 11.917], [8.539, 3.811, 16.72], [6.188, 0.344, 5.595], [8.029, 0.079, 7.441], [1.421, 7.861, 8.178], [0.136, 3.369, 10.878], [2.064, 2.247, 7.366], [4.922, 0.519, 7.948], [6.159, 2.072, 11.734], [10.311, 8.581, 6.356], [8.949, 4.845, 6.107], [3.718, 6.763, 8.813], [3.21, 10.145, 12.455], [6.434, 8.52, 12.919], [8.51, 4.538, 8.964], [4.683, 0.92, 9.482], [1.906, 10.106, 6.81], [2.13, 1.106, 6.233], [8.931, 1.142, 11.337], [5.07, 1.144, 6.448], [5.334, 5.141, 7.465], [4.047, 0.693, 13.398], [4.343, 7.853, 11.535], [5.848, 1.806, 10.168], [7.898, 5.906, 9.501], [7.746, 10.481, 5.835], [3.649, 1.097, 5.649], [9.071, 6.394, 5.602], [5.198, 4.929, 10.042], [5.591, 3.492, 12.182], [9.815, 1.931, 7.334], [0.899, 1.515, 5.234], [5.556, 0.93, 12.728], [9.45, 4.824, 7.664], [9.256, 0.728, 8.273], [8.181, 7.773, 7.762], [7.981, 8.925, 5.395], [1.003, 4.264, 11.944], [7.746, 2.031, 11.964], [8.751, 1.072, 5.118], [3.6, 9.248, 11.191], [6.682, 7.987, 10.208], [1.036, 2.996, 9.632], [1.76, 1.374, 19.783], [7.278, 9.341, 23.087], [2.082, 7.593, 17.788], [9.028, 6.757, 21.988], [5.525, 1.505, 21.986], [3.675, 5.315, 19.414], [5.526, 6.754, 21.99], [5.94, 2.514, 16.009], [7.4, 5.333, 19.387], [9.951, 2.791, 15.005], [9.93, 0.638, 15.75], [5.219, 6.422, 15.151], [2.025, 10.636, 23.457], [10.315, 1.199, 17.642], [0.281, 5.348, 21.509], [1.986, 4.167, 19.774], [0.277, 9.344, 23.088], [2.026, 6.755, 21.993], [0.273, 10.598, 21.504], [9.033, 1.274, 19.905], [4.094, 3.55, 18.6], [3.774, 10.593, 21.502], [0.277, 4.092, 23.09], [7.278, 2.618, 21.698], [2.024, 2.942, 23.514], [6.709, 8.796, 18.409], [7.657, 2.929, 15.142], [3.47, 1.465, 17.37], [9.075, 6.561, 19.819], [9.028, 8.193, 23.515], [9.804, 9.198, 15.798], [5.526, 10.634, 23.459], [7.294, 10.35, 19.367], [0.278, 7.874, 21.698], [7.462, 1.108, 17.746], [9.108, 4.079, 19.676], [9.024, 10.634, 23.463], [5.487, 2.174, 17.945], [9.028, 1.506, 21.988], [3.777, 9.341, 23.086], [10.695, 10.505, 19.352], [2.026, 8.195, 23.516], [5.497, 6.205, 19.7], [6.839, 3.5, 18.728], [7.278, 10.591, 21.502], [3.776, 7.868, 21.701], [5.673, 1.102, 19.693], [7.408, 6.178, 17.62], [2.042, 6.707, 19.729], [8.786, 2.623, 18.372], [0.276, 2.626, 21.695], [2.19, 2.666, 18.427], [8.869, 7.596, 12.845], [7.277, 7.868, 21.699], [9.023, 5.384, 23.46], [10.331, 4.663, 16.093], [1.239, 0.684, 14.99], [9.505, 6.253, 15.242], [5.526, 2.942, 23.512], [3.773, 5.341, 21.506], [0.242, 5.253, 19.41], [9.153, 9.328, 19.083], [7.274, 5.342, 21.504], [3.776, 2.619, 21.699], [5.524, 5.383, 23.462], [3.775, 4.09, 23.09], [9.028, 2.942, 23.516], [2.024, 1.507, 21.984], [3.462, 6.024, 17.484], [5.527, 8.193, 23.513], [7.277, 4.09, 23.088], [2.026, 5.385, 23.469], [7.145, 8.258, 15.775], [1.779, 6.431, 13.252], [6.645, 9.899, 14.552], [3.541, 5.048, 12.089], [1.987, 7.732, 15.72], [2.855, 10.204, 16.325], [7.502, 4.394, 13.984], [1.302, 2.634, 13.861], [3.787, 8.666, 17.484], [8.162, 0.922, 14.753], [0.259, 7.842, 14.244], [1.31, 9.419, 18.088], [5.546, 7.348, 17.214], [1.648, 4.321, 15.237], [0.303, 6.313, 17.61], [3.185, 5.976, 15.084], [8.761, 7.888, 17.436], [7.333, 6.509, 14.256], [4.435, 10.384, 14.756], [0.425, 3.683, 17.872]]}, "run_times": ["melt and quench of 2 cells with the learned potential PET-MAD, 64 runs (164 atoms): 2,638 to 8,267 s each on 4 vCPUs (AMD EPYC, Intel Xeon).", "r²SCAN relaxation, 128 runs (164 atoms): 107 to 719 s each on 16 vCPUs (AMD EPYC, Intel Xeon).", "HSE06 single point, 4 runs (164 atoms): 399 to 619 s each on 16 vCPUs (AMD EPYC, Intel Xeon)."]}